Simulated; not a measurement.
{"material": "amorphous C₅₆H₄₄ at 2.308 g/cm³", "nominal_atomic_percent": {"C": 56.0, "H": 44.0}, "how_its_cells_were_made": "Learned potentials (NEPs) cooled 6 melts of about 146 atoms (starting temperature 4000 K) at 8.8 K/ps, at the stated density. Of several coolings of each, the amorphous one of lowest energy was annealed by the learned potential PET-MAD. The amorphous ones were 6 from NEP89. VASP, in r²SCAN+rVV10 without spin, then relaxed each glass's atoms at 0 K. Springs hindered gas molecules from forming while it was hot. The density is an input. So fast a quench leaves far more dangling bonds than a real film has, and the composition may really crystallise or unmix.", "cell": "Number 3 of 6. One cell's values scatter about the glass's.", "atoms_in_the_cell": {"C": 81, "H": 64}, "structure": {"method": "A learned potential's quench, last relaxed in r²SCAN+rVV10 by our DFT code.", "cubic_cell_side_angstrom": 9.071, "positions_angstrom": {"C": [[0.48, 2.92, 6.9], [3.08, 0.95, 6.58], [7.05, 3.2, 7.25], [0.21, 7.65, 6.06], [2.74, 2.13, 8.69], [6.26, 0.6, 5.18], [1.09, 1.22, 1.07], [2.86, 6.54, 6.0], [4.65, 7.38, 4.6], [4.16, 3.94, 2.17], [2.08, 1.37, 5.71], [4.46, 7.08, 0.65], [0.92, 7.43, 7.36], [0.4, 6.04, 0.39], [6.63, 3.71, 1.84], [4.88, 2.01, 3.51], [2.97, 6.7, 2.92], [1.84, 0.55, 4.67], [7.85, 4.26, 5.3], [0.71, 0.54, 3.77], [4.8, 4.13, 7.59], [2.3, 7.88, 3.25], [1.59, 2.75, 5.85], [3.54, 1.8, 0.88], [8.88, 5.31, 5.15], [6.98, 0.21, 3.93], [3.7, 3.0, 3.29], [8.92, 6.87, 8.33], [6.49, 3.92, 0.37], [7.59, 3.31, 8.62], [3.48, 7.86, 5.49], [8.32, 2.09, 8.96], [6.01, 6.94, 7.55], [8.17, 5.94, 7.36], [6.17, 9.02, 2.71], [2.33, 2.62, 2.8], [7.97, 4.12, 2.29], [5.81, 0.55, 0.51], [5.15, 3.43, 8.93], [0.19, 5.59, 3.73], [2.75, 3.65, 6.1], [6.17, 4.43, 6.98], [0.02, 3.25, 2.06], [8.04, 5.32, 2.94], [8.35, 6.48, 5.95], [4.91, 0.79, 2.63], [4.72, 0.99, 1.18], [7.97, 2.88, 4.84], [3.6, 1.97, 7.47], [8.09, 8.45, 1.09], [5.58, 5.7, 2.97], [2.6, 8.49, 4.47], [0.02, 2.23, 1.14], [1.44, 4.86, 3.26], [5.49, 4.48, 2.41], [4.27, 6.28, 3.66], [6.94, 0.3, 1.48], [3.72, 8.82, 6.6], [2.66, 3.58, 0.1], [3.77, 3.3, 6.87], [4.44, 8.6, 7.86], [0.92, 8.47, 2.8], [1.99, 6.4, 7.21], [6.38, 4.62, 5.51], [5.07, 1.51, 4.9], [2.37, 1.5, 1.86], [0.31, 1.75, 7.87], [7.97, 7.92, 8.82], [6.74, 5.65, 7.76], [6.93, 6.16, 3.15], [4.69, 7.2, 8.23], [8.18, 3.17, 6.28], [1.52, 6.3, 1.08], [6.88, 8.17, 7.89], [3.98, 3.31, 0.83], [0.54, 8.88, 1.39], [1.51, 1.3, 8.68], [6.56, 5.37, 0.13], [1.27, 3.47, 2.79], [2.08, 5.81, 2.26], [5.84, 0.16, 8.17]], "H": [[7.04, 2.49, 4.49], [6.42, 2.33, 7.15], [0.47, 6.62, 3.75], [8.97, 0.35, 4.44], [6.99, 1.08, 5.83], [2.66, 0.59, 2.36], [1.54, 5.42, 7.15], [6.52, 2.64, 1.98], [5.03, 2.32, 5.61], [6.06, 0.98, 7.5], [0.77, 3.77, 7.52], [2.63, 4.37, 8.45], [4.2, 0.92, 5.04], [8.82, 2.59, 4.27], [8.74, 5.04, 7.39], [5.74, 2.62, 3.31], [2.3, 6.18, 5.15], [2.13, 4.83, 4.09], [4.56, 1.64, 7.77], [3.46, 4.77, 2.15], [5.77, 7.05, 6.51], [0.16, 7.73, 3.02], [1.08, 8.27, 0.69], [7.23, 5.92, 0.77], [7.11, 7.02, 3.75], [7.65, 8.45, 4.13], [7.41, 6.81, 5.52], [0.9, 7.67, 5.24], [5.52, 7.08, 5.14], [5.74, 3.96, 4.93], [8.86, 5.23, 0.73], [8.37, 4.06, 8.63], [5.89, 7.99, 2.62], [8.77, 8.6, 6.04], [0.7, 4.98, 5.66], [5.9, 8.82, 5.73], [1.19, 3.04, 4.9], [4.0, 5.4, 4.26], [9.0, 0.91, 7.28], [4.32, 5.06, 7.82], [4.08, 0.18, 2.98], [3.98, 6.58, 7.75], [2.54, 6.36, 8.13], [5.35, 7.26, 1.24], [3.74, 7.82, 0.96], [3.78, 9.02, 8.61], [5.41, 2.42, 8.71], [7.4, 1.26, 1.72], [1.84, 3.72, 0.77], [3.71, 5.88, 6.13], [1.36, 8.35, 7.7], [7.68, 1.23, 8.95], [0.46, 1.45, 3.27], [6.14, 5.61, 5.19], [2.14, 7.08, 0.69], [1.88, 0.33, 8.38], [7.59, 1.04, 3.64], [4.93, 8.23, 4.03], [7.36, 8.43, 6.95], [2.68, 4.61, 5.66], [3.64, 3.58, 4.2], [5.6, 5.69, 0.42], [4.07, 6.11, 0.92], [7.94, 7.55, 1.78]]}}, "density": {"method": "It's an input.", "g_per_cm3": 2.31}, "pressure": {"method": "The static pressure at that density, in r²SCAN+rVV10 by our DFT code.", "known_error": "It was within 1.5 GPa of VASP's in 19 films. It depends on the quench, and isn't a prediction of a deposited film's stress.", "caution": "Some of these results are doubtful; see the notes after them.", "gpa": 24.0, "notes_on_the_results": {"caution": ["At this density the quenched network is strongly compressed, so the values below aren't those of a film that is free of stress."]}}, "thermal_conductivity": {"method": "Calculated by the harmonic theory of Allen and Feldman, in r²SCAN+rVV10 without spin, by our plane-wave PAW DFT code. That relaxed the cell's atoms again at its volume, to 0.003 eV/Å, and found its force constants by perturbation theory, at 500 eV and the k-point (¼, ¼, ¼). They were interpolated to 4×4×4 wavevectors. The long-ranged forces of the Born charges are left out in this cell, where the filled and empty levels at that k-point, which may be a defect's, lie within 0.5 eV, and the levels there are smeared by 0.05 eV. A mode's diffusivity sums its couplings to the others by the heat flux, and we gave that sum's delta function a Gaussian's standard deviation of 2.7 meV, which is four spacings of the lower half of the modes. The modes have Bose–Einstein statistics, and the structure is frozen at every temperature. Anharmonicity, the long free paths of sound waves, any electrons' heat and a film's interfaces are left out.", "known_error": "It failed its check, and can read far too low. For 17 films of silicon nitride, silicon and carbon at room temperature, it gave a median 0.7 of the measured value, and 0.4 to 1.0 for eight in ten. It told them apart no better than one constant does. Hydrogenated silicon came out at a third of the measured value, and a bulk diamond-like carbon at under a tenth. Three carbon films read 0.8 to 1.5 at room temperature, and 0.4 to 0.9 at 100 K.", "cautions": ["Some of these results are doubtful; see the notes after them."], "at_300_k_w_per_m_k": 1.33, "along_x_y_and_z_at_300_k_w_per_m_k": [1.6, 1.12, 1.26], "by_temperature_w_per_m_k": {"100 K": 0.379, "150 K": 0.66, "200 K": 0.916, "250 K": 1.14, "300 K": 1.33, "400 K": 1.62, "500 K": 1.83, "600 K": 1.98}, "notes_on_the_results": {"cautions": ["In this cell, halving or doubling the Gaussian changes the value at 100 K by 26%."]}}, "run_times": ["r²SCAN+rVV10 relaxation, perturbation theory and Allen–Feldman sums in our DFT code (145 atoms): 516 s on 16 vCPUs (AMD EPYC)."]}